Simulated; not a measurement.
{"property": "binding energies and charge levels of a defect pair", "host": "rock-salt MgO", "formula": "MgO", "space_group": "Fm-3m", "defect": "B on a site of Mg next to Ga on a site of Mg", "symbol": "B_Mg–Ga_Mg", "method": "The defects' values and the gaps are calculated by DFT, and not measured. The main ones are the hybrid HSE06's, with PBE0's and r²SCAN's beside them where those were obtained. The program is the DFT code, a plane-wave PAW code, at 420 eV, with one mean-value k-point in each supercell. In every functional the cell is held at r²SCAN's lattice, and the host's sites and the distances between them are r²SCAN's. At each charge r²SCAN relaxed many starts in the small cell (sites, bonds made or broken, spins and random moves), and the best of those in the main cell. HSE06 then relaxed the best few at the charges that might be stable, with further starts where a carrier might settle on one atom. PBE0, whose gap is wider, relaxed HSE06's lowest states again. Charged cells have Kumagai and Oba's correction (Phys. Rev. B 89, 195205), by our own code, with the static permittivity. Band edges are the perfect crystal's in the same functional, a hybrid's from a coarse mesh plus r²SCAN's change to a fine one, and they aren't shifted to the measured gap. As a check of the size, r²SCAN's lowest structures were relaxed again in the large cell. There is no spin–orbit coupling, dispersion term or vibrational energy. Each run's spin is collinear and fixed. Open shells with no net spin were tried only on dangling bonds in a covalent crystal, or where some moments had turned over by themselves. Holes on separate anions were mostly tried only with parallel spins, so their net spin is undecided.", "known_error": "Against 60 measured levels of pairs, most of them in Si and none a deep one in an oxide, this method's HSE06 missed by 0.09 eV on average and by at most 0.42, so close levels or spins may be in the wrong order, and 14 of the 60 came out metastable or at or beyond a band's edge. Against 18 measured binding energies HSE06 missed by 0.21 eV on average and by at most 0.74, nearly always binding too strongly. Other functionals' values weren't checked against measurements. Levels in wide-gap oxides and nitrides are probably less sure, since they move with the share of exact exchange. The large cell moved about 95% of r²SCAN's levels and bindings by 0.09 eV or less, though it tends to move a layered host's further. Searching 61 defects again, with three times the random moves, found a lower state in HSE06 for 5 of them, by 0.2 to 0.5 eV, and at 7 of 183 stable charges.", "definitions": "The two parts are nearest neighbours of their kinds of site, except where an atom has left its site and joins them, and an interstitial lies beside its partner or on an atom beside it. A binding energy is the separate parts' energy less the pair's, so it's positive where they attract. At a fixed charge the parts share it in the cheapest way that their counted states allow, which may leave a hole (h⁺) or an electron (e⁻) to the crystal. At a given Fermi level each has its own stable charge, and electrons come and go at that level. A neutral defect is the lowest of its neutral state and its charged ones with their carriers given to the crystal, at the band's edge or self-trapped. Each charge has the lowest sites, shape and spin that were found for it, so a level may join states on unlike sites. Levels are thermodynamic. Stable charges, structures and unlabelled values are HSE06's. A level at or just beyond an edge is of a localised state, and may lie inside the real gap, above all where HSE06's is too narrow. Another functional's values are for the same charges, from its own valence band, and may lie outside its own gap. They're left out where no such state was obtained in it, or its lowest isn't counted. A state isn't counted if a carrier has over 30% of its weight spread on the far half of the atoms, so shallow, hydrogen-like levels are missing, and such a donor or acceptor shows as charged across the gap. Nor is one in which the host breaks down at an extreme charge, by joining its anions with more holes than the parts bring or by further atoms leaving their sites, though most that have a milder charge's shape do count, as do most pairs with v_O at +2. Such states weren't searched in full. A state's energy is its cell's less the perfect cell's, with its electrons exchanged at the valence band's top and no reservoir for its atoms. Its nearest atoms are in Å from its middle. An atom's moment is the spin in its share of the cell, which can be a neighbour's dangling bond's. A small v is a vacancy.", "notes_with_values_in_HSE06_unless_they_name_another_method": ["Some of these results are doubtful; see the notes after them."], "band_gap_eV": {"HSE06": 6.54, "PBE0": 7.28, "r2SCAN": 5.68}, "binding_energies": {"at_fixed_charge": [{"reaction": "B_Mg(+1) + Ga_Mg(+1) → B_Mg–Ga_Mg(+2)", "binding_eV": {"HSE06": 0.02, "PBE0": 0.02, "r2SCAN": 0.02, "r2SCAN_in_the_large_cell": 0.03}}, {"reaction": "B_Mg(+1) + Ga_Mg(-1) → B_Mg–Ga_Mg(0)", "binding_eV": {"HSE06": 1.19, "PBE0": 1.2, "r2SCAN": 1.33, "r2SCAN_in_the_large_cell": 1.3}}, {"reaction": "B_Mg(-1) + Ga_Mg(-1) → B_Mg–Ga_Mg(-2)", "binding_eV": {"HSE06": 1.49, "PBE0": 1.48, "r2SCAN": 1.47, "r2SCAN_in_the_large_cell": 1.53}}, {"reaction": "B_Mg(-2) + Ga_Mg(-1) → B_Mg–Ga_Mg(-3)", "binding_eV": {"HSE06": 1.59, "PBE0": 1.59, "r2SCAN": 1.6, "r2SCAN_in_the_large_cell": 1.68}}], "by_fermi_level_in_HSE06": [{"fermi_level": "the valence band's top", "reaction": "B_Mg(+1) + Ga_Mg(+1) → B_Mg–Ga_Mg(+2)", "binding_eV": {"HSE06": 0.02}}, {"fermi_level": "mid-gap", "reaction": "B_Mg(+1) + Ga_Mg(+1) → B_Mg–Ga_Mg(+2)", "binding_eV": {"HSE06": 0.02}}, {"fermi_level": "the conduction band's bottom", "reaction": "B_Mg(-2) + Ga_Mg(-1) → B_Mg–Ga_Mg(-3)", "binding_eV": {"HSE06": 1.59}}], "between_neutral_defects_in_HSE06": {"binding_eV": {"HSE06": 1.44}, "with_their_carriers_in_the_crystal": []}}, "stable_charges_in_HSE06": [2, 0, -2, -3], "charge_transition_levels": [{"transition": "(+2/0)", "above_valence_band_eV": {"HSE06": 5.09, "PBE0": 5.48, "r2SCAN": 4.25, "r2SCAN_in_the_large_cell": 4.26}, "below_conduction_band_in_HSE06_eV": 1.45}, {"transition": "(0/-2)", "above_valence_band_eV": {"HSE06": 5.81, "PBE0": 6.2, "r2SCAN": 5.01, "r2SCAN_in_the_large_cell": 4.97}, "below_conduction_band_in_HSE06_eV": 0.73}, {"transition": "(-2/-3)", "above_valence_band_eV": {"HSE06": 6.41, "PBE0": 6.8, "r2SCAN": 5.67, "r2SCAN_in_the_large_cell": 5.62}, "below_conduction_band_in_HSE06_eV": 0.13}], "levels_of_metastable_charges_between": [{"transition": "(+2/+1)", "above_valence_band_eV": {"HSE06": 5.4, "r2SCAN": 4.45}, "below_conduction_band_in_HSE06_eV": 1.14}, {"transition": "(+1/0)", "above_valence_band_eV": {"HSE06": 4.79, "r2SCAN": 4.06}, "below_conduction_band_in_HSE06_eV": 1.76}, {"transition": "(0/-1)", "above_valence_band_eV": {"HSE06": 5.99, "r2SCAN": 5.1}, "below_conduction_band_in_HSE06_eV": 0.56}, {"transition": "(-1/-2)", "above_valence_band_eV": {"HSE06": 5.63, "r2SCAN": 4.93}, "below_conduction_band_in_HSE06_eV": 0.91}], "parts_alone": {"B_Mg": {"stable_charges_in_HSE06": [1, 0, -1, -2], "charge_transition_levels": [{"transition": "(+1/0)", "above_valence_band_eV": {"HSE06": 5.69, "PBE0": 6.07, "r2SCAN": 4.74, "r2SCAN_in_the_large_cell": 4.74}, "below_conduction_band_in_HSE06_eV": 0.85}, {"transition": "(0/-1)", "above_valence_band_eV": {"HSE06": 6.22, "PBE0": 6.6, "r2SCAN": 5.43, "r2SCAN_in_the_large_cell": 5.42}, "below_conduction_band_in_HSE06_eV": 0.32}, {"transition": "(-1/-2)", "above_valence_band_eV": {"HSE06": 6.52, "PBE0": 6.91, "r2SCAN": 5.8, "r2SCAN_in_the_large_cell": 5.76}, "below_conduction_band_in_HSE06_eV": 0.02}]}, "Ga_Mg": {"stable_charges_in_HSE06": [1, -1], "charge_transition_levels": [{"transition": "(+1/-1)", "above_valence_band_eV": {"HSE06": 5.68, "PBE0": 6.07, "r2SCAN": 4.91, "r2SCAN_in_the_large_cell": 4.9}, "below_conduction_band_in_HSE06_eV": 0.86}], "levels_of_metastable_charges_between": [{"transition": "(+1/0)", "above_valence_band_eV": {"HSE06": 5.91, "PBE0": 6.3, "r2SCAN": 5.1, "r2SCAN_in_the_large_cell": 5.1}, "below_conduction_band_in_HSE06_eV": 0.63}, {"transition": "(0/-1)", "above_valence_band_eV": {"HSE06": 5.45, "PBE0": 5.83, "r2SCAN": 4.72, "r2SCAN_in_the_large_cell": 4.69}, "below_conduction_band_in_HSE06_eV": 1.09}]}}, "states": [{"method": "HSE06", "charge": 2, "stable_for_fermi_levels_eV": [0.0, 5.09], "net_spin_μB": 0, "structure": "One B lies 0.92 Å from a 6-fold site of Mg, with 3 O at 1.40 Å and 3 Mg at 2.43 Å. One Ga lies on a 6-fold site of Mg, with 6 O at 1.97 to 2.10 Å. Those two atoms are 3.68 Å apart.", "energy_eV": {"HSE06": -92.154}, "of_which_Kumagai_Oba_correction_eV": 0.603, "nearest_atoms": ["B 1.29 0.28 1.29", "Ga -1.29 -0.28 -1.29", "O 0.83 -0.18 2.53", "O 2.53 -0.18 0.83", "O 0.84 1.52 0.83", "O -1.46 -0.27 0.67", "O 0.68 -0.26 -1.46", "O -1.34 -2.30 -1.34", "O -1.32 1.77 -1.32", "O -1.35 -0.26 -3.38", "O -3.39 -0.26 -1.35", "Mg 2.97 1.95 0.75", "Mg 0.75 1.95 2.97", "Mg 2.96 -0.28 2.96", "O 2.85 1.83 2.85", "O 0.75 -2.50 0.76", "Mg -1.29 -2.35 0.77", "Mg 0.77 -2.35 -1.29", "Mg -1.39 1.79 0.77", "Mg 0.78 1.79 -1.39"]}, {"method": "HSE06", "charge": 1, "stable_for_fermi_levels_eV": null, "net_spin_μB": 1, "structure": "One B lies 0.70 Å from a 6-fold site of Mg, with 3 O at 1.53 to 1.54 Å and 3 Mg at 2.53 Å. One Ga lies on a 6-fold site of Mg, with 6 O at 1.96 to 2.13 Å. Those two atoms are 3.47 Å apart. Its largest moments, in μB, are 0.66 on B.", "energy_eV": {"HSE06": -86.752}, "of_which_Kumagai_Oba_correction_eV": 0.131}, {"method": "HSE06", "charge": 0, "stable_for_fermi_levels_eV": [5.09, 5.81], "net_spin_μB": 0, "structure": "One B lies between the sites, with 2 O at 1.37 Å and 1 Ga at 1.92 Å. One Ga lies 0.48 Å from a 6-fold site of Mg, with 3 O at 1.86 to 2.11 Å and 1 B at 1.92 Å. A 6-fold site of Mg is empty, 1.52 Å from the B and 3.43 Å from the Ga. Those two atoms are 1.92 Å apart.", "energy_eV": {"HSE06": -81.967}, "of_which_Kumagai_Oba_correction_eV": 0, "nearest_atoms": ["B -0.09 0.06 -0.09", "Ga 1.26 -0.10 1.26", "O -1.31 0.07 0.53", "O 0.54 0.07 -1.31", "O 0.99 0.02 3.09", "O 3.09 0.02 0.99", "O 1.01 -2.19 1.01", "O -1.14 -2.24 -1.14", "O -1.20 0.04 -3.45", "O -3.45 0.04 -1.21", "O -1.15 2.34 -1.16", "O 0.96 2.29 0.96", "Mg -1.17 2.24 0.88", "Mg 0.88 2.24 -1.17", "Mg -1.18 -2.15 0.88", "Mg 0.88 -2.15 -1.18", "Mg 3.15 0.04 3.15", "Mg 0.95 -2.17 3.09", "Mg 3.10 -2.17 0.95", "Mg -3.20 2.07 -1.17", "Mg -3.20 -1.99 -1.17", "Mg -1.17 2.08 -3.20", "Mg -1.17 -1.99 -3.21", "Mg -3.21 0.04 -3.22", "Mg -3.32 0.05 0.81", "Mg 0.81 0.05 -3.31"], "next_state_found": {"method": "HSE06", "higher_by_eV": {"HSE06": 0.07}, "net_spin_μB": 0, "structure": "One B lies 0.89 Å from a 6-fold site of Mg, with 3 O at 1.54 to 1.55 Å, 1 Ga at 1.93 Å and 3 Mg at 2.45 to 2.48 Å. One Ga lies between the sites, with 3 O at 1.83 to 2.06 Å, 1 B at 1.93 Å and 2 Mg at 2.54 Å. A 6-fold site of Mg is empty, 3.71 Å from the B and 1.99 Å from the Ga. Those two atoms are 1.93 Å apart."}}, {"method": "HSE06", "charge": -1, "stable_for_fermi_levels_eV": null, "net_spin_μB": 1, "structure": "One B lies 0.60 Å from a 6-fold site of O, with 1 O at 1.28 Å, 1 Ga at 1.96 Å and 1 Mg at 2.18 Å. One Ga lies on a 6-fold site of Mg, with 5 O at 1.89 to 2.26 Å and 1 B at 1.96 Å. A 6-fold site of Mg is empty, 1.76 Å from the B and 3.02 Å from the Ga. Those two atoms are 1.96 Å apart. Of the host's other atoms, these have drawn apart: O–Mg from 2.10 to 2.85 Å. Its largest moments, in μB, are 0.50 on B, 0.11 on O, 0.10 on Ga and 0.10 on Mg.", "energy_eV": {"HSE06": -75.981}, "of_which_Kumagai_Oba_correction_eV": 0.18}, {"method": "HSE06", "charge": -2, "stable_for_fermi_levels_eV": [5.81, 6.41], "net_spin_μB": 0, "structure": "One B lies 0.48 Å from a 6-fold site of O, with 1 O at 1.31 Å, 1 Ga at 1.99 Å and 3 Mg at 2.08 to 2.50 Å. One Ga lies on a 6-fold site of Mg, with 5 O at 1.96 to 2.46 Å and 1 B at 1.99 Å. A 6-fold site of Mg is empty, 1.90 Å from the B and 2.93 Å from the Ga. Those two atoms are 1.99 Å apart. Of the host's other atoms, these have drawn apart: O–Mg from 2.10 to 3.05 Å.", "energy_eV": {"HSE06": -70.35}, "of_which_Kumagai_Oba_correction_eV": 0.732, "nearest_atoms": ["B -0.20 0.56 -0.61", "Ga 0.09 -1.40 -0.63", "O 0.73 1.30 -1.19", "O 0.11 -3.35 -0.85", "O 0.10 -1.51 1.35", "Mg -2.25 0.86 -0.72", "O 0.09 0.83 3.48", "O 0.10 3.09 1.23", "O -2.16 -1.38 -0.83", "O 2.38 0.82 1.23", "O 2.37 -1.31 -0.85", "O -2.28 0.83 1.34", "O 0.12 -1.27 -3.09", "Mg 0.14 0.84 -3.06", "Mg 0.05 3.04 -0.80", "Mg 2.46 0.78 -0.79", "Mg -1.98 -1.19 1.26", "Mg 2.19 -1.22 1.26", "Mg 0.10 -3.45 1.33", "Mg -1.93 2.84 1.24", "Mg 2.13 0.84 3.27", "Mg 0.10 2.87 3.27", "Mg 2.15 2.87 1.20", "Mg -1.96 0.84 3.31", "Mg 0.09 -1.21 3.33", "Mg -2.06 -3.39 -0.84"], "next_state_found": {"method": "HSE06", "higher_by_eV": {"HSE06": 0.11}, "net_spin_μB": 0, "structure": "One O lies between the sites, with 1 B at 1.29 Å, 3 Mg at 1.92 to 2.32 Å and 3 O at 2.39 to 2.47 Å. One B lies on a 6-fold site of O, with 1 O at 1.29 Å, 1 Ga at 2.01 Å and 4 Mg at 2.15 to 2.48 Å. One Ga lies on a 6-fold site of Mg, with 5 O at 1.96 to 2.44 Å and 1 B at 2.01 Å. A 6-fold site of Mg is empty, 1.53 Å from the O, 2.09 Å from the B and 2.94 Å from the Ga."}}, {"method": "HSE06", "charge": -3, "stable_for_fermi_levels_eV": [6.41, 6.54], "net_spin_μB": 1, "structure": "One O lies between the sites, with 1 B at 1.40 Å, 4 Mg at 1.88 to 2.29 Å and 2 O at 2.35 to 2.38 Å. One B lies on a 6-fold site of O, with 1 O at 1.40 Å, 1 Ga at 1.98 Å and 5 Mg at 2.13 to 2.40 Å. One Ga lies 0.40 Å from a 6-fold site of Mg, with 3 O at 1.97 to 2.05 Å and 1 B at 1.98 Å. A 6-fold site of Mg is empty, 4.02 Å from the O, 3.55 Å from the B and 2.58 Å from the Ga. Its largest moments, in μB, are 0.48 on B, 0.13 on O and 0.10 on Mg.", "energy_eV": {"HSE06": -63.936}, "of_which_Kumagai_Oba_correction_eV": 1.575, "nearest_atoms": ["O 1.11 1.52 -0.05", "B 0.38 0.77 0.88", "Ga 0.15 -1.17 0.51", "Mg 0.22 0.76 -1.51", "Mg 2.73 0.92 0.77", "Mg 0.42 3.12 0.79", "O -1.77 -1.24 0.93", "O 0.43 -3.14 0.74", "O 0.61 -1.22 -1.48", "Mg 0.38 0.96 3.00", "Mg -1.77 0.94 0.75", "O -3.89 -1.12 -1.35", "O -1.63 -3.36 -1.33", "O -1.71 1.13 -1.39", "O -1.63 -1.11 -3.59", "Mg 2.44 2.93 -1.26", "O 2.84 0.90 -1.51", "O 0.39 3.28 -1.47", "O 2.69 3.18 0.82", "O 0.42 -1.18 3.06", "O 2.77 -1.15 0.74", "Mg -1.71 -3.24 0.72", "Mg 0.41 -3.22 -1.40", "Mg -3.67 -1.12 -3.38", "Mg -1.64 -3.15 -3.38", "Mg -3.68 -3.16 -1.34"], "next_state_found": {"method": "HSE06", "higher_by_eV": {"HSE06": 0.07}, "net_spin_μB": 1, "structure": "One O lies between the sites, with 1 B at 1.39 Å, 4 Mg at 1.87 to 2.35 Å and 3 O at 2.35 to 2.42 Å. One B lies on a 6-fold site of O, with 1 O at 1.39 Å, 1 Ga at 1.99 Å and 5 Mg at 2.13 to 2.42 Å. One Ga lies on a 6-fold site of Mg, with 4 O at 1.93 to 2.34 Å and 1 B at 1.99 Å. A 6-fold site of Mg is empty, 5.55 Å from the O, 4.45 Å from the B and 2.73 Å from the Ga. Its largest moments, in μB, are 0.51 on B and 0.13 on O."}}], "search": {"charges_tried": [-4, -3, -2, -1, 0, 1, 2], "r2SCAN_relaxations_in_the_small_cell": 436, "r2SCAN_relaxations_in_the_main_cell": 50, "HSE06_relaxations": 22}, "host_crystal": {"lattice": "relaxed in r²SCAN", "primitive_cell_Å": ["2.1022 -2.1022 0.0000", "-2.1022 0.0000 -2.1022", "2.1022 2.1022 0.0000"], "atoms_Å": ["Mg 0.0000 0.0000 0.0000", "O 2.1022 0.0000 0.0000"], "static_permittivity_in_r2SCAN_xx_yy_zz": [9.8, 9.8, 9.8], "supercells": {"small": {"atoms": 78, "nearest_image_Å": 9.9}, "main": {"atoms": 160, "nearest_image_Å": 12.6, "matrix": [[1, 4, 5], [-1, -2, 3], [3, -2, -1]], "k_point": [0.23, -0.23, -0.25]}, "large": {"atoms": 350, "nearest_image_Å": 16}}}, "notes_on_the_results": {"notes_with_values_in_HSE06_unless_they_name_another_method": ["B_Mg–Ga_Mg(-2) has rearranged so that the B lies 0.48 Å from a site of O, so its binding and levels aren't those of a plain pair on nearest sites.", "B_Mg–Ga_Mg(-3) has rearranged so that the B lies 0.26 Å from a site of O, so its binding and levels aren't those of a plain pair on nearest sites.", "B_Mg–Ga_Mg(-3) has more of the host's atoms off their sites than at +2, so its further carriers may be held by the rearranged host as much as by the defect.", "B_Mg–Ga_Mg(-3) has more electrons than such parts usually hold, near the conduction band, so some may be the host's own.", "B_Mg(-2) has more electrons than such parts usually hold, near the conduction band, so some may be the host's own."]}, "run_times": ["search of many r²SCAN relaxations, four at a time, in the small cell, 11 runs (78 atoms): 608 to 1,209 s each on 16 vCPUs (AMD EPYC, Intel Xeon).", "r²SCAN relaxation, in the main cell, 52 runs: 41 to 266 s each on 8 vCPUs (AMD EPYC, Intel Xeon).", "HSE06 band edges, in the primitive cell (2 atoms): 10 s on 32 vCPUs (AMD EPYC).", "r²SCAN band edges, in the primitive cell, 2 runs (2 atoms): 6 to 21 s each on 32 vCPUs (AMD EPYC).", "HSE06 relaxation, in the main cell, 23 runs: 5 to 13 s each on one H100.", "r²SCAN relaxation, in the large cell, 5 runs: 5 to 10 s each on one H100.", "PBE0 relaxation, in the main cell, 5 runs: 5 to 8 s each on one H100.", "PBE0 band edges, in the primitive cell (2 atoms): 7 s on 32 vCPUs (AMD EPYC)."]}